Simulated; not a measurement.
{"formula": "LaPtGe2", "space_group": "Cmcm", "property": "phonon spectrum", "method": {"name": "harmonic phonons by finite displacements in r²SCAN", "program": "The DFT code for the forces and phonopy 4.13 for the interpolation, with our own scripts for the force constants and sums", "known_error": "In our tests on crystals that r²SCAN makes metals without moments, the entropy at 298 K was typically 2% from the measured one and at worst 13% too low (13 crystals), the highest optical frequency at Γ, without any longitudinal shift, typically 4% and at worst 14% (14), and the zone's boundary wasn't tested."}, "notes": ["The force constants are from frozen waves at 13 distinct wavevectors, on a superlattice that is at least 12 Å across.", "The electrons are smeared by 0.15 eV, which weakens any anomaly that comes from the Fermi surface.", "The sums over the modes are given whether or not the crystal survives to each temperature, and leave out anharmonicity, thermal expansion and the electrons' part.", "The k-points can move a metal's low modes far: in our tests a denser mesh raised one by half in one metal, and made a large imaginary one real in another.", "An instability that the Fermi surface causes between the calculated wavevectors could be missed, as could a weak one to a uniform strain.", "The Debye temperature is that of a Debye spectrum with the same mean frequency, and can lie far from the usual one, which rests on the sound waves.", "The dispersion's lines are in the reciprocal axes of the conventional cell, and run from Γ up to the wave that doubles the primitive cell. A point with * is interpolated, which is least sure for the lowest branches, and can make a real mode imaginary.", "Wavevectors q are in the reciprocal axes of the conventional cell. After ≡ comes the shortest equivalent one.", "The values leave out spin–orbit coupling."], "caution": "The crystal's structure or ground state is in some doubt; see the notes after the results.", "values": {"has_imaginary_modes": false, "highest_frequency_cm-1": 233, "optical_frequencies_at_gamma_cm-1": [59, 74, 78, 86, 86, 91, 100, 104, 107, 111, 111, 128, 170, 189, 190, 194, 197, 207, 218, 222, 231], "frequencies_at_zone_boundary_cm-1": {"q = (1, 0, 0) ≡ (0, 1, 0)": [36, 37, 56, 58, 58, 73, 79, 85, 89, 100, 101, 105, 107, 110, 124, 167, 184, 189, 196, 197, 206, 219, 221, 233], "q = (1, 0, 1/2) ≡ (0, 1, 1/2)": [64, 64, 67, 67, 81, 81, 93, 93, 101, 101, 105, 105, 113, 113, 154, 154, 191, 191, 203, 203, 211, 211, 221, 221], "q = (1/2, 1/2, 0)": [64, 65, 67, 73, 78, 89, 92, 92, 96, 97, 99, 108, 112, 113, 117, 191, 191, 191, 198, 205, 208, 211, 212, 230], "q = (0, 0, 1/2)": [65, 65, 72, 72, 76, 76, 96, 96, 96, 96, 106, 106, 112, 112, 156, 156, 192, 192, 203, 203, 212, 212, 220, 220], "q = (1/2, 1/2, 1/2)": [72, 72, 80, 80, 86, 86, 102, 102, 104, 104, 106, 106, 127, 127, 152, 152, 163, 163, 202, 202, 220, 220, 230, 230]}, "dispersion_cm-1": {"(ζ, 0, 0)": {"ζ = 0": [0, 0, 0, 59, 74, 78, 86, 86, 91, 100, 104, 107, 111, 111, 128, 170, 189, 190, 194, 197, 207, 218, 222, 231], "ζ = 1/4*": [39, 40, 66, 68, 80, 82, 83, 93, 95, 103, 103, 106, 108, 113, 122, 175, 189, 195, 200, 200, 204, 216, 216, 230], "ζ = 1/2": [64, 65, 67, 76, 77, 89, 92, 93, 95, 97, 99, 108, 112, 113, 117, 189, 191, 192, 198, 206, 208, 211, 212, 230], "ζ = 3/4*": [49, 50, 62, 67, 71, 83, 89, 98, 99, 100, 103, 103, 104, 106, 122, 172, 189, 196, 200, 201, 203, 214, 215, 230], "ζ = 1": [36, 37, 56, 58, 58, 73, 79, 85, 89, 100, 101, 105, 107, 110, 124, 167, 184, 189, 196, 197, 206, 219, 221, 233]}, "(0, ζ, 0)": {"ζ = 0": [0, 0, 0, 59, 74, 78, 86, 86, 91, 100, 104, 107, 111, 111, 128, 170, 189, 190, 194, 197, 207, 218, 222, 231], "ζ = 1/4*": [11, 12, 21, 58, 72, 74, 86, 87, 93, 101, 104, 107, 109, 111, 127, 169, 188, 190, 195, 197, 206, 218, 222, 231], "ζ = 1/2": [22, 23, 41, 56, 67, 68, 86, 88, 95, 100, 103, 106, 106, 109, 126, 169, 187, 190, 196, 196, 206, 219, 221, 232], "ζ = 3/4*": [32, 32, 55, 59, 61, 62, 85, 89, 90, 99, 102, 105, 108, 108, 125, 167, 185, 189, 196, 196, 206, 219, 221, 233], "ζ = 1": [36, 37, 56, 58, 58, 73, 79, 85, 89, 100, 101, 105, 107, 110, 124, 167, 184, 189, 196, 197, 206, 219, 221, 233]}, "(0, 0, ζ)": {"ζ = 0": [0, 0, 0, 59, 74, 78, 86, 86, 91, 100, 104, 107, 111, 111, 128, 170, 189, 190, 194, 197, 207, 218, 222, 231], "ζ = 1/8*": [17, 24, 40, 61, 74, 75, 85, 88, 94, 101, 103, 106, 109, 115, 126, 170, 187, 191, 197, 199, 206, 217, 221, 231], "ζ = 1/4*": [34, 46, 67, 67, 74, 82, 83, 91, 100, 101, 101, 103, 106, 122, 123, 173, 182, 194, 202, 203, 206, 213, 219, 229], "ζ = 3/8*": [50, 63, 72, 73, 75, 78, 93, 98, 98, 99, 100, 104, 112, 115, 136, 173, 182, 198, 199, 208, 208, 211, 218, 225], "ζ = 1/2": [65, 65, 72, 72, 76, 76, 96, 96, 96, 96, 106, 106, 112, 112, 156, 156, 192, 192, 203, 203, 212, 212, 220, 220]}}, "density_of_states": {"bin_width_cm-1": 20, "percent_of_modes": [0, 1, 4, 15, 17, 20, 4, 1, 6, 9, 14, 8]}, "mean_frequency_cm-1": 133, "mean_frequency_by_element_cm-1": {"La": 101, "Pt": 108, "Ge": 161}, "debye_temperature_of_the_mean_frequency_K": 255, "widest_gap_cm-1": 0, "zero_point_energy_meV_per_atom": 24.7, "vibrational_free_energy_meV_per_atom": {"50 K": 24, "100 K": 19, "200 K": -5, "298 K": -41, "600 K": -193, "1000 K": -454}, "vibrational_entropy_J_per_K_mol_atoms": {"50 K": 5.2, "100 K": 15.2, "200 K": 29.7, "298 K": 39.1, "600 K": 56.2, "1000 K": 68.8}, "isochoric_heat_capacity_J_per_K_mol_atoms": {"50 K": 10.1, "100 K": 18.3, "200 K": 22.9, "298 K": 24.0, "600 K": 24.7, "1000 K": 24.9}, "isochoric_specific_heat_at_298_K_J_per_g_K": 0.2, "mean_on_site_force_constant_N_per_m": {"La": 88, "Pt": 163, "Ge": 126}, "rms_displacement_along_one_axis_at_298_K_Å": {"La": 0.081, "Pt": 0.078, "Ge": 0.09}, "rms_displacement_along_one_axis_at_0_K_Å": {"La": 0.036, "Pt": 0.031, "Ge": 0.042}, "rms_displacement_by_axis_at_298_K_Å": {"La": {"a": 0.081, "b": 0.081, "c": 0.083}, "Pt": {"a": 0.08, "b": 0.077, "c": 0.076}, "Ge": {"a": 0.105, "b": 0.079, "c": 0.083}}}, "structure": {"cell": {"a": 4.43, "b": 17.271, "c": 4.431}, "sites": [["La", "4c", 0, 0.1086, 0.25], ["Pt", "4c", 0, 0.3203, 0.25], ["Ge", "4c", 0, 0.4635, 0.25], ["Ge", "4c", 0, 0.7499, 0.25]], "relaxed_in": "r²SCAN", "starting_structure": "a calculated one from the Open Quantum Materials Database"}, "ground_state": {"method": "r²SCAN", "program": "dft", "energy_above_hull_meV_per_atom": 0, "magnetic_order": "none"}, "notes_on_the_results": {"notes": ["The zone's boundary is listed only where a wave doubles the cell. The softest mode there has 55% of its kinetic energy on Pt, 27% on Ge and 18% on La, and moves the atoms mostly along a.", "The spectrum has no gap wider than 6 cm⁻¹.", "The remaining notes are on the crystal's structure and ground state.", "Learned potentials relaxed some other structures of this formula and put them higher, and DFT didn't calculate them, so one may still be lower."]}, "run_times": {"this_property": ["r²SCAN single point, 74 runs: from 16 s (8 atoms, 512 k-points) to 5.2 min (64 atoms, 64 k-points) on 16 vCPUs (AMD EPYC), summing to 2.7 h.", "phonopy, phonon spectrum and thermal properties from given force constants (8 atoms): 1 s on 4 vCPUs (AMD EPYC).", "phonopy, phonon density of states from given force constants (8 atoms): 1 s on 4 vCPUs (AMD EPYC).", "phonopy, phonon dispersion from given force constants (8 atoms): 1 s on 4 vCPUs (AMD EPYC).", "Together these used 43 vCPU-hours."]}}